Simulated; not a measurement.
{"formula": "HgGeS", "space_group": "Pmmn", "property": "surface energy and work function", "of": {"face": "(0 0 1)", "terminations": ["GeS, with GeS at 1.66 Å beneath it as cut", "Hg, with Hg at 0.62 Å beneath it as cut"]}, "method": {"name": "r²SCAN+rVV10 on a slab", "program": "dft", "known_error": "In our r²SCAN tests, work functions were 0.2 eV too low on average and up to 0.7 (37 faces of 16 crystals), and five elements' mean surface energies within 21% of measurement; compounds' are untested."}, "notes": ["The surface stress is rough: in our test on one face of a metal, it went from 0.8 to 1.9 N/m with the mesh and the thickness.", "The cut breaks 10.6 Hg–Ge (3.15 Å) bonds per nm², for the two new faces together.", "The slab's two sides differ, so its energy and stress are their means, and any pair of numbers is in the order of the terminations.", "The slab is bare and stoichiometric. A learned potential (PET-OMat) chose its cut and starting positions, from which r²SCAN+rVV10 relaxed it, with its middle held. A reconstruction may have been missed, and no other thickness was tried.", "The values leave out spin–orbit coupling."], "caution": "Some of these results are doubtful; see the notes after them.", "structure": {"origin_choice": 2, "cell": {"a": 3.516, "b": 5.369, "c": 7.551}, "sites": [["Hg", "2a", 0.25, 0.25, 0.0412], ["Ge", "2b", 0.25, 0.75, 0.6125], ["S", "2a", 0.25, 0.25, 0.6069]], "relaxed_in": "r²SCAN+rVV10", "starting_structure": "a calculated one from the Alexandria database", "slab": {"atoms": 12, "thickness_A": 15.1, "surface_cell": {"a": 3.52, "b": 5.37, "gamma": 90.0}}}, "values": {"mean_surface_energy_J_per_m2": 0.26, "work_function_eV": [4.25, 4.18], "mean_tensile_surface_stress_averaged_over_directions_N_per_m": 0.0, "outer_atoms_move_out_from_slab_middle_A": [{"Ge": 0.05, "S": -0.02}, {"Hg": 0.04}]}, "ground_state": {"method": "r²SCAN+rVV10", "program": "dft", "energy_above_hull_meV_per_atom": 83, "magnetic_order": "none"}, "notes_on_the_results": {"notes": ["The slab has a gap of 0.12 eV, at whose middle the Fermi level is taken.", "The atoms of so soft a crystal can stay where the learned potential left them, with forces under the limit, so the outer atoms' moves are unsure.", "Another cut of this face, which the learned potential puts about as low or lower, wasn't calculated to the end or failed a check.", "The remaining notes are on the crystal's structure and ground state.", "The crystal's relaxation began in space group P2_1/m with 6 atoms in the primitive cell, and ended within 0.03 Å of the higher symmetry of space group Pmmn."]}, "run_times": {"this_property": ["The learned potential PET-OMat, first guess at the structure, which DFT may not use (6 atoms): 8 s on 4 vCPUs (Intel Xeon).", "The learned potential PET-OMat, screening and relaxations of candidate slabs, 3 runs (at most 112 atoms): from 46 s (1 face) to 3.1 min (12 faces) on 16 vCPUs, summing to 5.0 min.", "r²SCAN+rVV10 relaxation in a fixed cell (12 atoms, 77 k-points, cell with vacuum, 4 steps): 48 s on 4 vCPUs (Intel Xeon 6975P-C).", "r²SCAN+rVV10 relaxation in a fixed cell, 2 runs (cell with vacuum): 32 s (30 atoms, 33 k-points, 6 steps) and 2.8 min (24 atoms, 44 k-points, 11 steps) on 16 vCPUs (AMD EPYC).", "r²SCAN+rVV10 single point, 3 runs: from 24 s (6 atoms, 1,584 k-points) to 2.5 min (12 atoms, 176 k-points, cell with vacuum) on 4 vCPUs, summing to 3.4 min.", "r²SCAN+rVV10 single point, 4 runs: from 16 s (6 atoms, 1,856 k-points) to 70 s (12 atoms, 864 k-points) on 16 vCPUs, summing to 3.3 min.", "r²SCAN+rVV10 single point with band energies (12 atoms, 176 k-points, bands at 37 k-points, cell with vacuum): 95 s on 4 vCPUs (Intel Xeon 6975P-C).", "r²SCAN+rVV10 relaxation in a fixed cell, 3 runs (cell with vacuum): from 41 s (12 atoms, 77 k-points, 12 steps) to 4.7 min (30 atoms, 33 k-points, 7 steps) on 16 vCPUs (Intel Xeon), summing to 6.3 min.", "r²SCAN+rVV10 single point, 3 runs (cell with vacuum): from 24 s (12 atoms, 176 k-points) to 84 s (30 atoms, 64 k-points) on 16 vCPUs (Intel Xeon), summing to 2.9 min.", "r²SCAN+rVV10 single point with band energies, 3 runs (30 atoms, bands at 23 k-points, cell with vacuum): from 81 s (64 k-points) to 2.1 min (80 k-points) on 16 vCPUs (Intel Xeon), summing to 5.0 min.", "Together these used 7.2 vCPU-hours.", "These runs were for 6 cuts of its faces together."]}}